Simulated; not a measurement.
{"formula": "Rb2CoFeSe4", "space_group": "Fddd", "property": "electric field gradients and quadrupole couplings", "method": {"name": "r²SCAN+rVV10", "program": "dft", "known_error": "In our tests on 74 crystals, none a known magnet or with a U, 83 quadrupole couplings lay typically 10% from the measured ones, but small ones can be far off, and in four salts with nearly degenerate d orbitals Fe's Mössbauer splittings were mostly 1.6 to 3 times too large."}, "notes": ["The gradients are for atoms at rest. Vzz is the tensor's principal value of largest size. A coupling is the size of eQVzz/h, for the isotope's tabulated quadrupole moment Q (Stone, IAEA, INDC(NDS)-0833, 2021).", "The gradients are those of the magnetic state, whose order, uneven filling of the orbitals or slight distortion can give a site a gradient or an asymmetry that the structure's symmetry forbids. Where it makes a site's atoms differ, the largest is given. An NQR line leaves out the hyperfine field of that order, which would split it.", "The remaining notes are on the crystal's structure and ground state.", "Without a U, r²SCAN+rVV10 can turn an insulating sulfide or selenide with moments into a metal, as r²SCAN did GaV₄S₈ in our tests, though most such metals had no gap in HSE06 either.", "r²SCAN+rVV10 can give a metal moments that are too large, or that the real one lacks, and can choose the wrong order."], "caution": "Some of these results are doubtful; see the notes after them.", "structure": {"origin_choice": 2, "cell": {"a": 5.652, "b": 13.477, "c": 23.811}, "sites": [["Rb", "16g", 0.125, 0.125, 0.4454], ["Co", "8a", 0.125, 0.125, 0.125], ["Fe", "8b", 0.125, 0.125, 0.625], ["Se", "32h", 0.1241, 0.277, 0.3198]], "relaxed_in": "r²SCAN+rVV10", "starting_structure": "a calculated one from the Alexandria database"}, "values": {"sites": {"Rb": {"Vzz_1e21_V_per_m2": 1.93, "asymmetry": 0.38, "isotope": "87Rb", "quadrupole_coupling_size_MHz": 6.21, "highest_NQR_line_MHz": 3.18}, "Co": {"Vzz_1e21_V_per_m2": 2.8, "asymmetry": 0.46, "Vzz_axis": "along b", "isotope": "59Co", "quadrupole_coupling_size_MHz": 28.4, "highest_NQR_line_MHz": 5.96}, "Fe": {"Vzz_1e21_V_per_m2": -1.32, "asymmetry": 0.95}, "Se": {"Vzz_1e21_V_per_m2": -10.7, "asymmetry": 0.3}}}, "ground_state": {"method": "r²SCAN+rVV10", "program": "dft", "energy_above_hull_meV_per_atom": 19, "magnetic_order": "ferrimagnetic", "kind_of_order_is_decided_in_this_method": false}, "notes_on_the_results": {"notes": ["At Co, a coarser mesh of k-points changes the gradient by 6%.", "By Löwdin's projections, Co's d orbitals hold 7.57 electrons, and dxy + dx²−y² − (dxz + dyz)/2 − dz² is +0.09, with z along the axis of Vzz. These counts move charge from anions to cations, so they compare only between sites with like neighbours, and to about 0.03 electron. A positive imbalance makes Vzz more positive, but uneven p orbitals, which aren't counted, often outweigh it.", "At Rb, Fe and Se, a coarser mesh of k-points may change the gradient by up to a quarter, or by 0.04 × 10²¹ V/m² where it is small.", "Where the asymmetry is near 1, Vzz's sign and axis say little.", "The remaining notes are on the crystal's structure and ground state.", "The magnetic order is undecided, since the lowest states are too close to rank with confidence."]}, "run_times": {"this_property": ["r²SCAN+rVV10 single point with electric field gradients, 2 runs (16 atoms, spin-polarised): 2.3 min (225 k-points) and 5.3 min (540 k-points) on 16 vCPUs (Intel Xeon).", "r²SCAN+rVV10 single point (16 atoms, 240 k-points, spin-polarised): 2.9 min on 16 vCPUs (Intel Xeon).", "Together these used 2.8 vCPU-hours."]}}